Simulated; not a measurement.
{"formula": "CsBaInF6", "space_group": "Imma", "property": "spin–orbit splittings at the band edges", "method": {"name": "r²SCAN with spin–orbit coupling", "program": "dft", "known_error": "In our tests on 11 semiconductors with no atom heavier than tellurium, r²SCAN's split-off energies were typically 5% under the measured ones (in Carrier and Wei, arXiv:cond-mat/0403409), while its gaps are usually too narrow, and its spin splittings have had only one test against measurement (Sakano et al., arXiv:1205.3005)."}, "notes": ["The bands, and so the gap, were made self-consistent with spin–orbit coupling, with no atom moved.", "The crystal has an inversion, which with time reversal keeps every level twofold, so no band's spins are split.", "Coordinates of k are in the reciprocal axes of the conventional cell.", "The remaining notes are on the crystal's structure and ground state.", "The gap of a halide in r²SCAN is typically 25 to 35% too narrow, by our tests."], "values": {"r²SCAN_gap_without_the_coupling_eV": 5.35, "r²SCAN_gap_with_the_coupling_eV": 5.34, "valence_top_at": "near k = (0, 0, 0.58)", "conduction_bottom_at": "Γ", "valence_spin_splitting_meV": 0, "valence_spin_splitting_coefficient_α_eV_Å": 0, "conduction_spin_splitting_meV": 0, "conduction_spin_splitting_coefficient_α_eV_Å": 0}, "structure": {"cell": {"a": 8.012, "b": 8.491, "c": 10.875}, "sites": [["Cs", "4e", 0, 0.25, 0.5959], ["Ba", "4a", 0, 0, 0], ["In", "4c", 0.25, 0.25, 0.25], ["F", "4e", 0, 0.25, 0.1803], ["F", "4e", 0, 0.25, 0.8748], ["F", "16j", 0.2142, 0.0802, 0.3815]], "relaxed_in": "r²SCAN", "starting_structure": "a calculated one from the Alexandria database"}, "ground_state": {"method": "r²SCAN", "program": "dft", "energy_above_hull_meV_per_atom": 55, "magnetic_order": "none"}, "notes_on_the_results": {"notes": ["Without the coupling, neither edge is a threefold level that lies clear of the other bands, so no split-off energy is given."]}, "run_times": {"this_property": ["r²SCAN+SOC single point with band energies (18 atoms, 3×3×3 k-mesh, with a search for the band edges over many further k-points): 11 s on 16 vCPUs (AMD EPYC)."]}}